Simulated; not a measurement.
{"formula": "AlVO3", "space_group": "Pnma", "property": "band gap", "method": {"name": "HSE06, without phonons or spin–orbit coupling", "program": "dft", "known_error": "In our tests on seven magnetic oxides of Ti or V, HSE06's gap was 0.9 to 2.2 eV wider than the measured one."}, "notes": ["The least direct gap is taken within one spin.", "Excitations within a partly filled d shell can absorb light far below this gap.", "Coordinates of k are in the reciprocal axes of the conventional cell.", "The remaining notes are on the crystal's structure and ground state.", "r²SCAN+U can choose the wrong magnetic order, or give one to a crystal that really has none."], "values": {"band_gap_eV": 3.21, "gap_type": "indirect", "valence_top_at": "zone-boundary point k = (0, 0.5, 0.5)", "conduction_bottom_at": "Γ", "least_direct_gap_eV": 3.37, "least_direct_gap_at": "Γ", "sizes_of_the_largest_moments_within_atomic_spheres_μB": {"V": 1.58}}, "structure": {"cell": {"a": 5.159, "b": 6.901, "c": 4.992}, "sites": [["Al", "4a", 0, 0, 0], ["V", "4c", 0.0578, 0.25, 0.4908], ["O", "4c", 0.4349, 0.25, 0.3864], ["O", "8d", 0.1733, 0.5548, 0.3329]], "relaxed_in": "r²SCAN+U (U = 1 eV on V)", "starting_structure": "a calculated one from the Open Quantum Materials Database"}, "ground_state": {"method": "r²SCAN+U", "program": "dft", "energy_above_hull_meV_per_atom": 88, "band_gap_eV": 1.71, "magnetic_order": "ferromagnetic"}, "notes_on_the_results": {"notes": ["Both edges belong to the majority spin.", "The remaining notes are on the crystal's structure and ground state.", "Another structure of this formula, one from the Materials Project in space group R-3, lies 65 meV per atom below the crystal.", "The gap depends on the magnetic order: on the k-points of the final runs in r²SCAN+U, an order with opposed spins at +5.8 meV per V has a gap about 0.3 eV wider than the given order's."]}, "run_times": {"this_property": ["HSE06 single point with band energies (20 atoms, 54 k-points, bands at 8 k-points, spin-polarised): 48 s on 16 vCPUs (AMD EPYC)."]}}